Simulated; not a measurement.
{"formula": "NbAs0.733P0.267", "space_group": "I4_1md", "property": "random alloy", "of": {"alloy": "NbAs1-xPx", "x": 0.267}, "method": {"name": "r²SCAN on a special quasirandom cell of 60 atoms, at 0 K and without the entropy of mixing", "program": "The DFT code, and icet 4.0 for the arrangement", "known_error": "We have no test on such alloys, and in our tests on six alloys of two metals, the mixing energy missed the measured or fitted one by 17 meV per atom on average, and by 48 in Cu–Au."}, "notes": ["Neither end member was found to have moments, and the cell was calculated without spin.", "The distances are means over each shared site's 6 nearest atoms.", "Our list of phases has no other structure of this formula, so none was compared."], "values": {"mixing_energy_meV_per_atom": 7.0, "interaction_parameter_eV_per_shared_site": 0.071, "formation_energy_eV_per_atom": -0.869, "density_g_per_cm3": 7.56, "volume_Å3_per_atom": 17.15, "volume_above_vegards_law_percent": 0.0, "mean_nearest_neighbour_distances_Å": {"Nb–As": 2.62, "Nb–P": 2.57}}, "structure": {"cell": {"a": 3.427, "c": 11.682}, "sites": [["Nb", "4a", 0, 0, 0], [{"As": 0.733, "P": 0.267}, "4a", 0, 0, 0.4176]], "relaxed_in": "r²SCAN", "starting_structure": "one between the relaxed NbAs and NbP, both begun in the structure of NbAs, which is a measured one from the Crystallography Open Database"}, "ground_state": {"method": "r²SCAN", "program": "dft", "energy_above_hull_meV_per_atom": 7}, "notes_on_the_results": {"notes": ["The mixing energy takes the end members on the cell's own k-points, and would be 6.7 meV per atom with them on their usual meshes. In our tests on small cells of metals, the k-points left errors of up to 4 meV per atom in the mixing energy.", "The structure is the supercell's average, in NbAs's symmetry, and the atoms lie up to 0.08 Å from its sites. A learned potential took the relaxation's first steps, and DFT finished it.", "The formation energy is relative to bcc Nb, black As (not its usual form) and black P (measured enthalpies start from red P or else from white P, which lies higher)."]}, "run_times": {"this_property": ["r²SCAN single point, 8 runs (4 atoms): from 4 s (512 k-points, light settings) to 32 s (512 k-points, spin-polarised, light settings) on 4 vCPUs, summing to 93 s.", "r²SCAN single point, 3 runs: from 14 s (4 atoms, 1,800 k-points) to 8.5 min (60 atoms, 120 k-points) on 16 vCPUs, summing to 9.2 min.", "r²SCAN relaxation, 4 runs (4 atoms): from 11 s (243 k-points, 5 steps) to 27 s (576 k-points, 4 steps) on 4 vCPUs, summing to 69 s.", "r²SCAN relaxation, 3 runs: from 9 s (4 atoms, 3,200 k-points, 4 steps) to 13 min (60 atoms, 48 k-points, 4 steps) on 16 vCPUs, summing to 14 min.", "r²SCAN single point with band energies, 6 runs (4 atoms, 800 k-points): from 4 s (bands at 29 k-points) to 17 s (bands at 283 k-points) on 4 vCPUs, summing to 47 s.", "r²SCAN single point with band energies, 2 runs (4 atoms, 800 k-points): 8 s (bands at 940 k-points) and 14 s (bands at 849 k-points) on 16 vCPUs.", "The learned potential PET-MAD, first guess at the structure, which DFT may not use (4 atoms): 13 s on 4 vCPUs (AMD EPYC).", "The learned potential PET-MAD, relaxations of the shaken end members, with the choice of their supercell, 2 runs: 32 s (60 atoms) and 62 s (120 atoms) on 4 vCPUs (AMD EPYC).", "HSE06 single point with band energies, 2 runs (4 atoms, 243 k-points, bands at 4 k-points): 18 to 31 s each on 16 vCPUs (AMD EPYC).", "icet and the learned potential PET-MAD, search for a special quasirandom structure, and its relaxation to start DFT from (60 atoms): 29 s on 4 vCPUs (AMD EPYC).", "Together these used 6.8 vCPU-hours.", "Its runs, timed or not, include those on its pure end members."]}}